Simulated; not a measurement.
{"formula": "MgTiAl2", "space_group": "P4/mmm", "property": "magnetic ground state among collinear orders", "method": {"name": "r²SCAN", "program": "dft", "known_error": "On metals with no moment on V to Ni or in an f shell in our tests, it told rightly whether a magnet has a net moment or is an antiferromagnet in 4 of 7, gave moments to 7 of 18 that have no magnetic order, and made weak magnets' moments several times too large. Its competing phases and elements may have used any of our builds. Put on one zero, their energies agreed within 0.13 meV per atom in nine of ten, but about one magnetic run in fifty ended in another state."}, "notes": ["The moments are spins alone, and a site's is that within a sphere whose radius is about 0.4 of its atom's shortest bond."], "caution": "Some of these results are doubtful; see the notes after them.", "values": {"magnetic_order": "antiferromagnetic", "kind_of_order_is_decided_in_this_method": true, "net_moment_μB_per_formula_unit": 0.0, "site_moments_μB": {"Ti": [0.64, -0.64]}, "list_of_orders": [{"order": "spins opposed in all of the Ti–Ti pairs at 3.98 Å and half at 4.10 Å (0.4 μB on Ti)", "energy_meV_per_magnetic_atom": -3.2}, {"order": "the ground state's order (spins opposed in none of the Ti–Ti pairs at 3.98 Å and all at 4.10 Å)", "energy_meV_per_magnetic_atom": -3.2}, {"order": "no moments", "energy_meV_per_magnetic_atom": 0}]}, "structure": {"cell": {"a": 4.099, "c": 3.998}, "sites": [["Mg", "1a", 0, 0, 0], ["Ti", "1c", 0.5, 0.5, 0], ["Al", "2e", 0, 0.5, 0.5]], "relaxed_in": "r²SCAN", "starting_structure": "a calculated one from the Alexandria database"}, "ground_state": {"method": "r²SCAN", "program": "dft", "energy_above_hull_meV_per_atom": 83}, "notes_on_the_results": {"notes": ["By their coarse meshes of k-points, the list's energies can be several meV off.", "Spins are parallel out to 4.00 Å, and opposed in all of the Ti–Ti pairs at 4.10 Å and in all at 5.73 Å. The spins form alternating (110) layers, 2.9 Å apart. Only some starts reach its moments, and DFT often gives such a metal moments that the real one lacks, so this one's may not be real.", "This is the lowest state found from eight collinear starts. The list's distances and energies, per Ti, are from rougher runs with fewer k-points, on the structure relaxed from parallel spins. With the two compared states relaxed and with the full k-points, this state lies 7.1 meV per Ti below the state without moments. The order that is lowest in the list ends 3.2 meV per Ti above this one."]}}